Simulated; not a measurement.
{"formula": "CeAg3Br8", "space_group": "R-3m", "property": "magnetic ground state among collinear orders", "method": {"name": "r²SCAN+rVV10", "program": "dft", "known_error": "On oxides and halides that come out as metals without a U in our tests, it told rightly whether a magnet has a net moment or is an antiferromagnet in 25 of 44, and gave moments to 32 of 38 that have no magnetic order. Its competing phases and elements may have used any of our builds. Put on one zero, their energies agreed within 0.13 meV per atom in nine of ten, but about one magnetic run in fifty ended in another state."}, "notes": ["The moments are spins alone, and a site's is that within a sphere whose radius is about 0.4 of its atom's shortest bond.", "A label such as Br1 counts that element's sites, in the structure's order.", "r²SCAN leaves the 4f electron of trivalent Ce at the Fermi level, which can make an insulator a metal. A partly filled 4f shell has several states in r²SCAN, and a calculation can end in one that is up to 0.1 eV per atom above the lowest.", "Without a U, r²SCAN+rVV10 can turn an insulating oxide or halide with moments into a metal.", "r²SCAN+rVV10 can give a metal moments that are too large, or that the real one lacks, and can choose the wrong order."], "caution": "Some of these results are doubtful; see the notes after them.", "values": {"magnetic_order": "ferromagnetic", "kind_of_order_is_decided_in_this_method": false, "net_moment_μB_per_formula_unit": 1.0, "magnetisation_T": 0.034, "site_moments_μB": {"Ag": 0.12, "Br1": 0.16, "Br2": 0.04}, "spin_polarisation_at_fermi_level_percent": -90, "whole_band_gap_of_the_insulating_spin_eV": 0.58, "list_of_orders": [{"order": "parallel spins", "energy_meV_per_magnetic_atom": 0}, {"order": "no moments", "energy_meV_per_magnetic_atom": 11.9}]}, "structure": {"cell": {"a": 7.982, "c": 18.849}, "sites": [["Ag", "9d", 0.5, 0, 0.5], ["Ce", "3b", 0, 0, 0.5], ["Br", "6c", 0, 0, 0.24], ["Br", "18h", 0.1621, 0.8379, 0.5895]], "relaxed_in": "r²SCAN+rVV10", "starting_structure": "a calculated one from the Alexandria database"}, "ground_state": {"method": "r²SCAN+rVV10", "program": "dft", "energy_above_hull_meV_per_atom": 22}, "notes_on_the_results": {"notes": ["A rougher run with slight opposed spins ended close enough in energy to parallel spins that those may not be the lowest, so the kind of order isn't decided.", "By their coarse meshes of k-points, the list's energies can be several meV off.", "The polarisation is averaged over about 0.1 eV, and is negative since it favours the minority spin.", "The crystal's relaxation began in space group C2/m with 12 atoms in the primitive cell, and ended within 0.03 Å of the higher symmetry of space group R-3m.", "This is the lowest state found from 15 collinear starts. The list's distances and energies, per Ag, are from rougher runs with fewer k-points, on the structure relaxed from parallel spins. With the two compared states relaxed and with the full k-points, the best other state lies 12.2 meV per Ag higher. One rougher run, whose opposed spins are slight within the atomic spheres, ended 4.6 meV per Ag above parallel spins, and isn't counted among the other states. So parallel spins may lead by less or not at all.", "The ground state's Fermi level lies about 0.1 eV below a gap of about 0.4 eV, with 1 hole between them for every 12 atoms. It is a half-metal, with its gap in the majority spin. The polarisation's average reaches an edge of that gap, so the polarisation isn't a half-metal's 100% in the other spin, and the crystal may only be near one."]}}